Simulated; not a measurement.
{"formula": "AgAsSe2", "space_group": "R-3m", "property": "an insulator's optical gap, which is its quasiparticle gap less the exciton's binding", "method": {"name": "G₀W₀ with the Wannier–Mott model, starting from the crystal as relaxed in r²SCAN", "program": "dft", "as_run": ["Optical gap by G₀W₀, with the Wannier–Mott model in place of the Bethe–Salpeter equation, in the DFT code, from r²SCAN's states on its structure from r²SCAN. Spin–orbit coupling, phonons and the ions' screening are left out."], "by_quantity": ["optical gap: G₀W₀ and the Wannier–Mott model, for the lowest exciton, which may be dark or indirect; estimated for the indirect exciton, with the direct one at 1.10 eV, and with the binding by the Wannier–Mott model"], "in_general": "The lowest singlet exciton's binding energy is taken off G₀W₀'s gap from r²SCAN. Spin–orbit coupling, phonons and the ions' screening are left out. The result missed 45 measured optical gaps above 3 eV by 0.4 eV on average, against HSE06's 0.8. It averaged 0.3 eV too low above 5 eV. Those tests extrapolated the basis, where this calculation takes the DFT code's correction for it, and their errors needn't hold where compact d or f levels form a band edge. The DFT code calculates the quasiparticle levels and solves the equation. Our own scripts extrapolate both in k-points, apply the DFT code's correction for the incomplete basis, subtract the binding from the gap, and use the Wannier–Mott formula for an exciton that is too wide.", "caveats": ["No parameter was fitted to measurement, but r²SCAN is G₀W₀'s usual start here because it came nearest to measured gaps in tests, which may have included this crystal."]}, "notes": ["Optical gap by G₀W₀, with the Wannier–Mott model in place of the Bethe–Salpeter equation, in the DFT code, from r²SCAN's states on its structure from r²SCAN. Spin–orbit coupling, phonons and the ions' screening are left out."], "caution": "Some of these results are doubtful; see the notes after them.", "structure": {"cell": {"a": 3.892, "c": 19.619}, "sites": [["Ag", "3a", 0, 0, 0], ["As", "3b", 0, 0, 0.5], ["Se", "6c", 0, 0, 0.2454]], "relaxed_in": "r²SCAN", "starting_structure": "a measured one from the Crystallography Open Database"}, "values": {"optical_gap_by_G₀W₀_and_the_Wannier–Mott_model_in_eV": "0.37 (estimated for the indirect exciton, with the direct one at 1.10 eV, and with the binding by the Wannier–Mott model)", "energy_of_the_lowest_direct_exciton_by_G₀W₀_and_the_Wannier–Mott_model_in_eV": 1.1, "excess_of_the_least_direct_gap_over_the_band_gap_by_G₀W₀_before_the_exciton_in_eV": 0.73, "binding_energy_of_the_exciton_that_the_optical_gap_counts_in_eV": "0.0 (by the Wannier–Mott model)", "band_gap_by_G₀W₀_before_the_exciton_in_eV": 0.37, "is_found_to_have_a_dark_or_weak_lowest_exciton_with_no_bright_line_within_0.4_eV_(counted_as_no_if_its_brightness_isn't_calculated)": false}, "notes_on_the_results": {"notes": ["Band gap by G₀W₀: 0.37 eV, indirect, from a point near k = (0.21, 0.21, 0) to the zone-boundary point k = (0, 0, 1.5). The least direct gap is 1.10 eV, at a point near k = (0, 0.18, 0.19). In r²SCAN the conduction-band bottom is at a point near k = (0, 0.18, 0.35), where G₀W₀'s band is too near its own bottom to tell which is lower. Here k is in the reciprocal axes of the conventional cell.", "The bands' curvature at r²SCAN's least direct gap suggests an exciton with a radius of 107 Å, too wide for the equation's k-meshes, so the equation wasn't tried. The Wannier–Mott model stands in, with r²SCAN's masses and an electronic permittivity of 28.12 by perturbation theory. It gives a binding energy of 0.00 eV. The exciton's brightness isn't calculated.", "Optical gap: 0.37 eV, with a numerical error of about 0.25 eV. That error's share from the basis isn't measured for this crystal, but is taken as 40% of G₀W₀'s correction for it, and at least 0.25 eV. The optical gap is an estimate of the indirect exciton's energy. Only the direct exciton is calculated, which lies at 1.10 eV, and the indirect one is taken to be bound as strongly. Light makes an indirect exciton only with a phonon, so absorption begins weakly.", "In r²SCAN the edge states lie only 0.12 eV apart, which screens too strongly, so one step of GW from it is unreliable.", "The compact d levels of Ag converge very slowly with the basis in GW, so where they form a band edge, the gap rests on the DFT code's correction for that basis, and may be off by a few tenths of an eV."], "on_the_method": {"caveats": ["The bands' curvature at r²SCAN's least direct gap suggests an exciton with a radius of 107 Å, too wide for the equation's k-meshes, so the equation wasn't tried. The Wannier–Mott model stands in, with r²SCAN's masses and an electronic permittivity of 28.12 by perturbation theory. It gives a binding energy of 0.00 eV.", "The optical gap is an estimate of the indirect exciton's energy.", "The compact d levels of Ag converge very slowly with the basis in GW, so where they form a band edge, the gap rests on the DFT code's correction for that basis, and may be off by a few tenths of an eV."], "uncertainty_of_the_calculation": {"optical gap": "0.25 eV"}}}, "run_times": {"this_calculation": ["G₀W₀@r²SCAN quasiparticle energies with their ground state (4 atoms, 64 k-points, 228 bands, 100 eV screening cutoff): 77 s on 4 vCPUs (Intel Xeon).", "G₀W₀@r²SCAN quasiparticle energies with their ground state (4 atoms, 196 k-points, 228 bands, 100 eV screening cutoff): 5.5 min on 16 vCPUs (AMD EPYC).", "G₀W₀@r²SCAN quasiparticle energies without the basis correction, with their ground state (4 atoms, 196 k-points, 228 bands, 100 eV screening cutoff): 2.9 min on 4 vCPUs (Intel Xeon).", "G₀W₀@r²SCAN quasiparticle energies with the basis correction, with their ground state (4 atoms, 196 k-points, 163 bands, 100 eV screening cutoff): 3.4 min on 4 vCPUs (Intel Xeon).", "r²SCAN single point with band energies, 3 runs (4 atoms): from 5 s (256 k-points, bands at 36 k-points) to 8 s (500 k-points, bands at 1 k-point) on 4 vCPUs (Intel Xeon), summing to 19 s.", "r²SCAN DFPT permittivity and Born charges with their ground state (4 atoms, 500 k-points, 600-point k-mesh for the field's response in a reduced basis, 4,840-point k-mesh for the sum of the electric susceptibility): 1.9 min on 16 vCPUs (Intel Xeon).", "Together these used 2.5 vCPU-hours."]}}